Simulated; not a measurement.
{"series": "Guests on O's site in Sc2O3 (Ia-3)", "what_changes": "the guest", "about": "These values are gathered from the members' own records, and the series may have further members that aren't given here. A pair of members is compared in the methods that have both. The methods disagree on it if two put it in opposite orders, each by more than any stated margin, and it's otherwise too close to tell if one is within that margin. Signs are counted likewise. A percentage is null where the mean size is within the margin. Agreement between methods doesn't show that they're right.", "quantities": [{"quantity": "the donor level, at which it stops being positive, in eV below the conduction-band bottom", "methods_and_checks": ["Each member is one guest atom in a supercell at one k-point, corrected for the cell's size, and usually by a larger cell in r²SCAN, which in narrow gaps has four. With VASP its structures were searched for in PBEsol and relaxed in r²SCAN, with rVV10 where that is named. The hybrids HSE06 and DD-RSH-CAM, in our DFT code, start mainly from those and from each other's, and r²SCAN's levels are set against HSE06's band edges, so the three aren't independent. Spin–orbit coupling is left out. Where an element has several sites, members may be on different ones. A value that isn't settled is left out, and the members' own records have further doubts. On 104 measured levels r²SCAN was 14% of the gap off on average, which passed our mark. It missed on 3d metals on a site and in Ge. On 105 measured levels HSE06 was 13% of the gap off on average, which passed our mark. It missed on 3d metals on a site, on interstitials and in Ge. On 98 measured levels DD-RSH-CAM was 16% of the gap off on average, which passed our mark. It missed on 3d metals on a site, on interstitials, in Ge, on single acceptors, on interstitial hydrogen and on 3d metals. The tests of the method as it's run here weren't blind: the calculation, and our rules for which values count, were refined after results on those cases had been seen, though nothing was fitted to them. In earlier blind tests against measurement, all three passed our mark on hydrogen and missed it on single donors, and r²SCAN passed it on 3d metals and missed it on single acceptors. A level in the gap is never negative, so the tally of signs says nothing here."], "members": [{"member": "H", "r²SCAN": 0.78, "HSE06": 0.59, "DD-RSH-CAM": 1.19}, {"member": "B", "note": "It is (+2/0) in each method.", "r²SCAN": 1.64, "HSE06": 1.44, "DD-RSH-CAM": 2.04}, {"member": "N", "note": "It is (+2/0) in r²SCAN and DD-RSH-CAM.", "r²SCAN": 4.06, "HSE06": 3.83, "DD-RSH-CAM": 4.57}, {"member": "F", "note": "None is counted, though there may be one, in r²SCAN. It isn't settled in HSE06 and DD-RSH-CAM. It was also given starting structures that our other runs suggested, which other members may have lacked."}, {"member": "Si", "note": "It is (+3/0) in each method.", "r²SCAN": 2.03, "HSE06": 1.86, "DD-RSH-CAM": 2.48}, {"member": "P", "note": "It is (+1/−1) in each method.", "r²SCAN": 2.21, "HSE06": 2.09, "DD-RSH-CAM": 2.78}, {"member": "S", "note": "It is (+2/0) in each method.", "r²SCAN": 3.8, "HSE06": 3.68, "DD-RSH-CAM": 4.43}, {"member": "Cl", "r²SCAN": 0.81, "HSE06": 0.64, "DD-RSH-CAM": 1.25}, {"member": "As", "note": "It is (+1/−1) in each method.", "r²SCAN": 2.2, "HSE06": 2.08, "DD-RSH-CAM": 2.76}, {"member": "Se", "note": "It is (+2/0) in r²SCAN. It isn't settled in HSE06 and DD-RSH-CAM.", "r²SCAN": 3.58}, {"member": "Br", "r²SCAN": 0.87, "HSE06": 0.71, "DD-RSH-CAM": 1.33}], "agreement": {"margin": 0.05, "all methods": {"on_each_member's_sign": {"agree": 9, "disagree": 0}, "on_each_pair's_order": {"agree": 34, "disagree": 0, "too_close_to_tell": 2}}, "HSE06 against r²SCAN": {"on_each_member's_sign": {"agree": 9, "disagree": 0}, "on_each_pair's_order": {"agree": 34, "disagree": 0, "too_close_to_tell": 2}, "mean_difference": -0.164, "mean_absolute_difference_as_percent_of_the_mean_size": 8.0, "mean_absolute_difference_in_changes_between_members_as_percent_of_their_mean_size": 3.3}, "DD-RSH-CAM against r²SCAN": {"on_each_member's_sign": {"agree": 9, "disagree": 0}, "on_each_pair's_order": {"agree": 34, "disagree": 0, "too_close_to_tell": 2}, "mean_difference": 0.492, "mean_absolute_difference_as_percent_of_the_mean_size": 24.1, "mean_absolute_difference_in_changes_between_members_as_percent_of_their_mean_size": 6.7}}}, {"quantity": "the acceptor level, at which it turns negative, in eV above the valence-band top", "methods_and_checks": ["Each member is one guest atom in a supercell at one k-point, corrected for the cell's size, and usually by a larger cell in r²SCAN, which in narrow gaps has four. With VASP its structures were searched for in PBEsol and relaxed in r²SCAN, with rVV10 where that is named. The hybrids HSE06 and DD-RSH-CAM, in our DFT code, start mainly from those and from each other's, and r²SCAN's levels are set against HSE06's band edges, so the three aren't independent. Spin–orbit coupling is left out. Where an element has several sites, members may be on different ones. A value that isn't settled is left out, and the members' own records have further doubts. On 104 measured levels r²SCAN was 14% of the gap off on average, which passed our mark. It missed on 3d metals on a site and in Ge. On 105 measured levels HSE06 was 13% of the gap off on average, which passed our mark. It missed on 3d metals on a site, on interstitials and in Ge. On 98 measured levels DD-RSH-CAM was 16% of the gap off on average, which passed our mark. It missed on 3d metals on a site, on interstitials, in Ge, on single acceptors, on interstitial hydrogen and on 3d metals. The tests of the method as it's run here weren't blind: the calculation, and our rules for which values count, were refined after results on those cases had been seen, though nothing was fitted to them. In earlier blind tests against measurement, all three passed our mark on hydrogen and missed it on single donors, and r²SCAN passed it on 3d metals and missed it on single acceptors. A level in the gap is never negative, so the tally of signs says nothing here."], "members": [{"member": "H", "r²SCAN": 5.21, "HSE06": 5.43, "DD-RSH-CAM": 6.41}, {"member": "B", "r²SCAN": 4.16, "HSE06": 4.28, "DD-RSH-CAM": 5.26}, {"member": "N", "r²SCAN": 2.15, "HSE06": 2.21, "DD-RSH-CAM": 3.23}, {"member": "F", "note": "None is counted, though there may be one, in r²SCAN. It isn't settled in HSE06 and DD-RSH-CAM. It was also given starting structures that our other runs suggested, which other members may have lacked."}, {"member": "Si", "r²SCAN": 4.64, "HSE06": 4.88, "DD-RSH-CAM": 5.85}, {"member": "P", "note": "It is (+1/−1) in each method.", "r²SCAN": 3.48, "HSE06": 3.62, "DD-RSH-CAM": 4.5}, {"member": "S", "note": "None is counted, though there may be one, in each method."}, {"member": "Cl", "r²SCAN": 5.18, "HSE06": 5.33, "DD-RSH-CAM": 6.32}, {"member": "As", "note": "It is (+1/−1) in each method.", "r²SCAN": 3.49, "HSE06": 3.63, "DD-RSH-CAM": 4.52}, {"member": "Se", "note": "It is (0/−2) in r²SCAN. It isn't settled in HSE06 and DD-RSH-CAM.", "r²SCAN": 5.3}, {"member": "Br", "r²SCAN": 5.17, "HSE06": 5.32, "DD-RSH-CAM": 6.3}], "agreement": {"margin": 0.05, "all methods": {"on_each_member's_sign": {"agree": 8, "disagree": 0}, "on_each_pair's_order": {"agree": 24, "disagree": 0, "too_close_to_tell": 4}}, "HSE06 against r²SCAN": {"on_each_member's_sign": {"agree": 8, "disagree": 0}, "on_each_pair's_order": {"agree": 24, "disagree": 0, "too_close_to_tell": 4}, "mean_difference": 0.153, "mean_absolute_difference_as_percent_of_the_mean_size": 3.6, "mean_absolute_difference_in_changes_between_members_as_percent_of_their_mean_size": 5.1}, "DD-RSH-CAM against r²SCAN": {"on_each_member's_sign": {"agree": 8, "disagree": 0}, "on_each_pair's_order": {"agree": 24, "disagree": 0, "too_close_to_tell": 4}, "mean_difference": 1.11, "mean_absolute_difference_as_percent_of_the_mean_size": 26.6, "mean_absolute_difference_in_changes_between_members_as_percent_of_their_mean_size": 6.7}}}, {"quantity": "formation energy from the elements at 0 K, with the Fermi level in mid-gap, in eV", "methods_and_checks": ["The guest comes from its element at 0 K, and any atom that it replaces returns to its own, so no compound limits their chemical potentials. The Fermi level is in the middle of HSE06's gap, and each method has its own lowest charge there. The elements have r²SCAN's structures and magnetic orders in each method, but for weak moments and moves worth under 0.05 eV, and any change that r²SCAN found in a larger supercell is added in each. Unless it's noted otherwise, the r²SCAN and rev-vdW-DF2 values are VASP's, shifted by our DFT code's difference from it on single points in r²SCAN. The HSE06 value comes from the same code and supercells as its levels, with no dispersion forces. The rev-vdW-DF2 value comes from single points in VASP on r²SCAN's structures and spins, at each charge within 0.5 eV of the lowest in r²SCAN. HSE06's and rev-vdW-DF2's formation energies haven't been checked against measurements."], "members": [{"member": "H", "r²SCAN": 4.18, "HSE06": 3.88, "rev-vdW-DF2": 4.24}, {"member": "B", "note": "The charge in mid-gap is +3 in r²SCAN, +5 in HSE06, +3 in rev-vdW-DF2. The shift of VASP's values is 0.26 eV downwards.", "r²SCAN": 6.01, "HSE06": 5.12, "rev-vdW-DF2": 6.17}, {"member": "N", "r²SCAN": 4.96, "HSE06": 5.1, "rev-vdW-DF2": 4.73}, {"member": "F", "note": "It was also given starting structures that our other runs suggested, which other members may have lacked.", "r²SCAN": -0.95, "HSE06": -1.06, "rev-vdW-DF2": -0.69}, {"member": "Si", "note": "The shift of VASP's values is 0.37 eV downwards.", "r²SCAN": 6.76, "HSE06": 6.09, "rev-vdW-DF2": 7.04}, {"member": "P", "r²SCAN": 7.52, "HSE06": 7.25, "rev-vdW-DF2": 7.36}, {"member": "S", "note": "The shift of VASP's values is 0.20 eV downwards.", "r²SCAN": 4.78, "HSE06": 4.64, "rev-vdW-DF2": 4.66}, {"member": "Cl", "note": "The shift of VASP's values is 0.22 eV downwards.", "r²SCAN": 3.33, "HSE06": 3.26, "rev-vdW-DF2": 3.3}, {"member": "As", "note": "The shift of VASP's values is 0.21 eV downwards.", "r²SCAN": 8.27, "HSE06": 8.07, "rev-vdW-DF2": 8.09}, {"member": "Se", "note": "The shift of VASP's values is 0.21 eV downwards.", "r²SCAN": 6.24, "rev-vdW-DF2": 6.16}, {"member": "Br", "note": "The shift of VASP's values is 0.22 eV downwards.", "r²SCAN": 5.31, "HSE06": 5.09, "rev-vdW-DF2": 5.3}], "agreement": {"margin": 0.1, "all methods": {"on_each_member's_sign": {"agree": 11, "disagree": 0}, "on_each_pair's_order": {"agree": 50, "disagree": 0, "too_close_to_tell": 5}}, "rev-vdW-DF2 against r²SCAN": {"on_each_member's_sign": {"agree": 11, "disagree": 0}, "on_each_pair's_order": {"agree": 53, "disagree": 0, "too_close_to_tell": 2}, "mean_difference": -0.00455, "mean_absolute_difference_as_percent_of_the_mean_size": 2.7, "mean_absolute_difference_in_changes_between_members_as_percent_of_their_mean_size": 7.6}, "HSE06 against r²SCAN": {"on_each_member's_sign": {"agree": 10, "disagree": 0}, "on_each_pair's_order": {"agree": 42, "disagree": 0, "too_close_to_tell": 3}, "mean_difference": -0.273, "mean_absolute_difference_as_percent_of_the_mean_size": 5.8, "mean_absolute_difference_in_changes_between_members_as_percent_of_their_mean_size": 11.5}}}, {"quantity": "its charge with the Fermi level in mid-gap", "methods_and_checks": ["Each member is one guest atom in a supercell at one k-point, corrected for the cell's size, and usually by a larger cell in r²SCAN, which in narrow gaps has four. With VASP its structures were searched for in PBEsol and relaxed in r²SCAN, with rVV10 where that is named. The hybrids HSE06 and DD-RSH-CAM, in our DFT code, start mainly from those and from each other's, and r²SCAN's levels are set against HSE06's band edges, so the three aren't independent. Spin–orbit coupling is left out. Where an element has several sites, members may be on different ones. A value that isn't settled is left out, and the members' own records have further doubts. On 104 measured levels r²SCAN was 14% of the gap off on average, which passed our mark. It missed on 3d metals on a site and in Ge. On 105 measured levels HSE06 was 13% of the gap off on average, which passed our mark. It missed on 3d metals on a site, on interstitials and in Ge. On 98 measured levels DD-RSH-CAM was 16% of the gap off on average, which passed our mark. It missed on 3d metals on a site, on interstitials, in Ge, on single acceptors, on interstitial hydrogen and on 3d metals. The tests of the method as it's run here weren't blind: the calculation, and our rules for which values count, were refined after results on those cases had been seen, though nothing was fitted to them. In earlier blind tests against measurement, all three passed our mark on hydrogen and missed it on single donors, and r²SCAN passed it on 3d metals and missed it on single acceptors. In the tallies, a charge of 0 or two equal charges count as too close to tell."], "members": [{"member": "H", "r²SCAN": 1.0, "HSE06": 1.0, "DD-RSH-CAM": 1.0}, {"member": "B", "r²SCAN": 3.0, "HSE06": 5.0, "DD-RSH-CAM": 5.0}, {"member": "N", "r²SCAN": -1.0, "HSE06": -1.0, "DD-RSH-CAM": -1.0}, {"member": "F", "note": "It was also given starting structures that our other runs suggested, which other members may have lacked.", "r²SCAN": 1.0, "HSE06": 1.0, "DD-RSH-CAM": 1.0}, {"member": "Si", "r²SCAN": 4.0, "HSE06": 4.0, "DD-RSH-CAM": 4.0}, {"member": "P", "r²SCAN": 1.0, "HSE06": 1.0, "DD-RSH-CAM": 1.0}, {"member": "S", "r²SCAN": 0.0, "HSE06": 0.0, "DD-RSH-CAM": 0.0}, {"member": "Cl", "r²SCAN": 1.0, "HSE06": 1.0, "DD-RSH-CAM": 1.0}, {"member": "As", "r²SCAN": 1.0, "HSE06": 1.0, "DD-RSH-CAM": 1.0}, {"member": "Se", "r²SCAN": 0.0}, {"member": "Br", "r²SCAN": 1.0, "HSE06": 1.0, "DD-RSH-CAM": 1.0}], "agreement": {"all methods": {"on_each_member's_sign": {"agree": 9, "disagree": 0, "too_close_to_tell": 1}, "on_each_pair's_order": {"agree": 29, "disagree": 1, "too_close_to_tell": 15}}, "HSE06 against r²SCAN": {"on_each_member's_sign": {"agree": 9, "disagree": 0, "too_close_to_tell": 1}, "on_each_pair's_order": {"agree": 29, "disagree": 1, "too_close_to_tell": 15}, "mean_difference": 0.2, "mean_absolute_difference_as_percent_of_the_mean_size": 14.3, "mean_absolute_difference_in_changes_between_members_as_percent_of_their_mean_size": 27.3}, "DD-RSH-CAM against r²SCAN": {"on_each_member's_sign": {"agree": 9, "disagree": 0, "too_close_to_tell": 1}, "on_each_pair's_order": {"agree": 29, "disagree": 1, "too_close_to_tell": 15}, "mean_difference": 0.2, "mean_absolute_difference_as_percent_of_the_mean_size": 14.3, "mean_absolute_difference_in_changes_between_members_as_percent_of_their_mean_size": 27.3}}}, {"quantity": "the distance from the guest to its nearest atom at that charge, in Å", "methods_and_checks": ["It is VASP's, in the first supercell, after a search in PBEsol, and wasn't checked against measurement. Each functional relaxes from the last one's structure, and stops once it's predicted to gain under 8 meV more (16 in r²SCAN, after its first step), so distances may be a few hundredths of an Å off its own minimum, or still the last one's."], "members": [{"member": "H", "r²SCAN": 2.17}, {"member": "B"}, {"member": "N", "r²SCAN": 2.04}, {"member": "F", "note": "It was also given starting structures that our other runs suggested, which other members may have lacked.", "r²SCAN": 2.18}, {"member": "Si"}, {"member": "P", "r²SCAN": 1.75}, {"member": "S", "r²SCAN": 2.31}, {"member": "Cl", "r²SCAN": 2.34}, {"member": "As", "r²SCAN": 1.9}, {"member": "Se", "r²SCAN": 2.38}, {"member": "Br", "r²SCAN": 2.41}]}]}